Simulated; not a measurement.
{"formula": "Cs3Cr2Br9", "space_group": "P6_3/mmc", "property": "orbital make-up of the electronic states", "method": {"name": "r²SCAN+U+rVV10 (U = 1 eV on Cr), with Löwdin's projections of the states", "program": "our DFT code", "known_error": "In our tests on eleven compounds of Cr to Ni, VASP's U, which acts on other orbitals than our DFT code's, gave the d states 1 to 9 points more of the valence edge, in one made the lowest empty state another band's, and moved the d states' centre up by up to 0.4 eV and the anion's p down by up to 0.6 in the five where those were compared, while another choice of orbitals often changes a share by 10 to 60% of itself."}, "notes": ["Our DFT code projects the states on free atoms' orbitals, made orthogonal by Löwdin's method, and our own script averages over energy, so counts and shares are approximate.", "A shell's centre is the mean energy of the middle 80% of its filled states, over all its element's atoms, and its marks are the means around their 10% and 90% points. Its count includes its share of the bonds, so a formally empty shell has one too.", "Energies are from the valence-band top, and states are counted down to −17 eV. A shell may have gaps between its marks, so its centre is a mean and needn't be a level. Weight in a distant band can pull a mark far out, and the centre too.", "The U lowers the filled states of the shell that it acts on and raises the empty ones, so these figures depend on its size.", "The shares of the highest filled and the lowest empty state are means over any states that are degenerate with them. Those within 0.3 eV can differ, since a flatter band nearby can outweigh that state.", "The rest of the states lies in shells that aren't named, such as most elements' outer s, or in no orbital, as between the atoms. Most metals' empty p shells aren't projected on, so their neighbours' counts and shares take in part of that weight.", "The empty d shell of Cs isn't projected on, so the other atoms' shares take in part of that weight.", "These states are calculated without spin–orbit coupling, which would split Br 4p and Cs 5p.", "The remaining notes are on the crystal's structure and ground state.", "In our tests on five chlorides and bromides, the gap in r²SCAN with a U was up to 1.5 eV too narrow.", "r²SCAN+U+rVV10 can choose the wrong magnetic order, or give one to a crystal that really has none."], "values": {"filled_shells": {"Cs 5p": {"electrons_per_atom": 6.0, "centre_eV": -6.56, "lower_mark_eV": -6.7, "upper_mark_eV": -6.3}, "Cr 3d": {"electrons_per_atom": 4.6, "centre_eV": -2.08, "lower_mark_eV": -4.0, "upper_mark_eV": -0.5}, "Br 4p": {"electrons_per_atom": 5.5, "centre_eV": -1.54, "lower_mark_eV": -3.3, "upper_mark_eV": -0.3}}, "shares_within_0.3_eV_of_the_valence_band_top_percent": {"Br 4p": 92, "Cr 3d": 6, "the rest": 1}, "shares_within_0.3_eV_of_the_conduction_band_bottom_percent": {"Cr 3d": 56, "Br 4p": 39, "the rest": 5}, "shares_of_the_highest_filled_state_percent": {"Br 4p": 100}, "shares_of_the_lowest_empty_state_percent": {"Cr 3d": 59, "Br 4p": 36, "the rest": 6}}, "structure": {"cell": {"a": 7.481, "c": 18.653}, "sites": [["Cs", "2b", 0, 0, 0.25], ["Cs", "4f", "1/3", "2/3", 0.076], ["Cr", "4f", "1/3", "2/3", 0.6605], ["Br", "6h", 0.5124, 0.0248, 0.25], ["Br", "12k", 0.174, 0.348, 0.5895]], "relaxed_in": "r²SCAN+U+rVV10 (U = 1 eV on Cr)", "starting_structure": "a measured one from the Crystallography Open Database"}, "ground_state": {"method": "r²SCAN+U+rVV10", "program": "our DFT code", "energy_above_hull_meV_per_atom": 0, "magnetic_order": "antiferromagnetic"}, "notes_on_the_results": {"notes": ["The highest energy at which Cs 5p holds most of the states is −6.44 eV, and the next band begins 1.95 eV above that."]}, "run_times": {"this_property": ["Our DFT code, r²SCAN+U+rVV10 single point with density of states (56 atoms, 36 k-points, 120-point k-mesh for the density of states, spin-polarised): 4.3 min on 32 vCPUs (AMD EPYC)."]}}